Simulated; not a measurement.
{"formula": "Sr2Y2Ge2O", "space_group": "I4/mmm", "property": "band gap", "method": {"name": "HSE06, without phonons or spin–orbit coupling", "program": "dft", "known_error": "In our tests HSE06 closed several narrow gaps, of up to 0.3 eV, and an optical one of 0.75 eV. A zero can also be false where the real crystal has a lower symmetry."}, "notes": ["The calculation keeps the crystal's symmetry, so it could miss a gap that needs orbitals or charges to order, or atoms to pair."], "caution": "The crystal's structure or ground state is in some doubt; see the notes after the results.", "structure": {"cell": {"a": 4.645, "c": 16.532}, "sites": [["Sr", "4e", 0, 0, 0.1755], ["Y", "4c", 0, 0.5, 0], ["Ge", "4e", 0, 0, 0.3767], ["O", "2a", 0, 0, 0]], "relaxed_in": "r²SCAN", "starting_structure": "a guess, made by putting other elements into another crystal's structure, and relaxing or resizing it with learned potentials"}, "values": {"band_gap_eV": 0.0}, "ground_state": {"method": "r²SCAN", "program": "dft", "energy_above_hull_meV_per_atom": 0, "band_gap_eV": 0.0, "magnetic_order": "none"}, "notes_on_the_results": {"notes": ["The valence and conduction bands overlap, by at least 0.10 eV.", "The remaining notes are on the crystal's structure and ground state.", "The ground state's bands, in r²SCAN, touch or overlap only slightly, and that functional can close a real gap."]}, "run_times": {"this_property": ["HSE06 single point with band energies (7 atoms, 147 k-points, bands at 7 k-points): 2.0 min on 16 vCPUs (AMD EPYC)."]}}